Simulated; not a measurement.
{"formula": "Sr3MgIrO6", "space_group": "R-3c", "property": "electronic permittivity and Born charges", "method": {"name": "HSE06 perturbation theory, with the ions held, on the structure from r²SCAN, in its magnetic order and averaged over that order's domains", "program": "dft", "known_error": "In our tests of HSE06 on 15 magnetic insulators, beside four in which it gave no value or didn't finish, the electronic permittivity was typically 6% from the measured one, and no crystal's mean error was much over 10%, except in two compounds of Eu, whose values were 20 and 51% too high, but no tested crystal had a moment on a 4d or 5d metal."}, "notes": ["The indices and the reflectance, at normal incidence, hold well below the gap and above the vibrations, and the polarisability is by Clausius and Mossotti's relation. A single permittivity is a mean over directions, and the single index and the reflectance follow from the mean electronic permittivity. The principal indices are listed lowest first, and the birefringence is their spread.", "Tensors have x along a and y in the plane of a and b, and a Born tensor is that of the atom at its site's listed position, with a row for each direction of the field.", "The structure's stability wasn't tested in HSE06.", "The remaining notes are on the crystal's structure and ground state.", "The ground state's two gaps alone don't show whether spin–orbit coupling has inverted the bands.", "The magnetic orders were compared without spin–orbit coupling, which is strong on Ir, and can change which is lowest.", "r²SCAN can choose the wrong magnetic order, or give one to a crystal that really has none."], "caution": "Some of these results are doubtful; see the notes after them.", "values": {"electronic_permittivity": 4.21, "refractive_index": 2.05, "principal_refractive_indices": [2.009, 2.009, 2.136], "birefringence": 0.127, "reflectance_below_the_gap": 0.119, "electronic_polarisability_Å3_per_formula_unit": 18.4, "electronic_permittivity_tensor": [[4.04, 0, 0], [0, 4.04, 0], [0, 0, 4.56]], "born_charges_e": [{"site": "Sr", "mean": 2.64, "tensor": [[2.72, 0, 0], [0, 2.91, 0.34], [0, 0.34, 2.3]]}, {"site": "Mg", "mean": 1.89, "tensor": [[1.31, 0, 0], [0, 1.31, 0], [0, 0, 3.05]]}, {"site": "Ir", "mean": 2.99, "tensor": [[2.72, 0.02, 0], [-0.02, 2.72, 0], [0, 0, 3.55]]}, {"site": "O", "mean": -2.14, "tensor": [[-1.76, 0.47, -0.32], [0.38, -2.4, 0.7], [-0.36, 0.73, -2.25]]}]}, "structure": {"cell": {"a": 9.643, "c": 11.096}, "sites": [["Sr", "18e", 0.3649, 0, 0.25], ["Mg", "6a", 0, 0, 0.25], ["Ir", "6b", 0, 0, 0], ["O", "36f", 0.0205, 0.1718, 0.3847]], "relaxed_in": "r²SCAN", "starting_structure": "a calculated one from the Materials Project"}, "ground_state": {"method": "r²SCAN", "program": "dft", "energy_above_hull_meV_per_atom": 0, "magnetic_order": "ferromagnetic", "kind_of_order_is_decided_in_this_method": false}, "notes_on_the_results": {"notes": ["Where the gap without exact exchange is narrow or closed, as it is here, HSE06's electronic permittivity can be far off.", "Spin–orbit coupling may invert the bands, and these values, which leave it out, could then be far off.", "The remaining notes are on the crystal's structure and ground state.", "The magnetic order is undecided, since the lowest states are too close to rank with confidence.", "A distortion to a lower symmetry strains the crystal by up to 1.1% and shifts atoms by up to 0.05 Å, which is averaged out in the structure that is given.", "Without a U, the gap in r²SCAN of a compound with moments on an open d shell can be several times too narrow."]}, "run_times": {"this_property": ["HSE06 single point (22 atoms, 32 k-points, spin-polarised): 74 s on 16 vCPUs (Intel Xeon).", "HSE06 DFPT permittivity and Born charges with their ground state (22 atoms, 32 k-points, spin-polarised): 20 min on 32 vCPUs (AMD EPYC).", "Together these used 11 vCPU-hours."]}}